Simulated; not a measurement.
{"formula": "Mg5Au3Sn", "space_group": "P6_3/mcm", "property": "Bader charges", "method": {"name": "r²SCAN, with Bader's analysis of the density", "program": "our DFT code", "known_error": "In our tests on over 100 crystals, our DFT code's and VASP's mean charges of an element differed by 0.01 e in the median, and by about 0.3 e at most, in perchlorates, where our DFT code's match a calculation with all the electrons."}, "notes": ["A Bader charge is not an oxidation state: in a salt it's usually smaller, and in an alloy it also counts how the atoms share the space.", "Our own script averages the atoms' charges, and gives any maximum of the density on a bond between two like atoms of a non-metal or metalloid to those atoms.", "Electrons between the atoms, as in an electride, count as an atom's unless the density has a maximum there.", "The values leave out spin–orbit coupling."], "values": {"mean_charges_e": {"Mg": 1.56, "Au": -2.47, "Sn": -0.4}, "mean_basin_volumes_Å3": {"Mg": 6.5, "Au": 38.5, "Sn": 26.4}}, "structure": {"cell": {"a": 8.19, "c": 6.005}, "sites": [["Mg", "4d", "1/3", "2/3", 0], ["Mg", "6g", 0.325, 0, 0.25], ["Au", "6g", 0.6467, 0, 0.25], ["Sn", "2b", 0, 0, 0]], "relaxed_in": "r²SCAN", "starting_structure": "a calculated one from the Alexandria database"}, "ground_state": {"method": "r²SCAN", "program": "our DFT code", "energy_above_hull_meV_per_atom": 93, "magnetic_order": "none"}, "run_times": {"this_property": ["Our DFT code, r²SCAN single point with Bader charges (18 atoms, 324 k-points): 54 s on 4 vCPUs (Intel Xeon)."]}}